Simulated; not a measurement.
{"formula": "Sr3ZnGe2O8", "space_group": "P-3m1", "property": "orbital make-up of the electronic states", "method": {"name": "r²SCAN, with Löwdin's projections of the states", "program": "our DFT code", "known_error": "In our tests on 61 crystals, our DFT code and VASP agreed within 0.05 eV on a centre and 1 point on a share nine times in ten, but another choice of orbitals often changes a share by 10 to 60% of itself, and typically moves a centre by 0.1 eV, or by 0.3 for an early metal's d and 0.7 for a metal's p."}, "notes": ["Our DFT code projects the states on free atoms' orbitals, made orthogonal by Löwdin's method, and our own script averages over energy, so counts and shares are approximate.", "A shell's centre is the mean energy of the middle 80% of its filled states, over all its element's atoms, and its marks are the means around their 10% and 90% points. Its count includes its share of the bonds, so a formally empty shell has one too.", "What a shell has below the lowest energy that is counted, as in the 2s bands of N, O and F, is left out, so its count can be short.", "In our tests against measurement (in arXiv:1505.05245 and arXiv:2007.11150), r²SCAN put the d states of Zn and Cd 1.6 to 3.2 eV too high.", "Energies are from the valence-band top, and states are counted down to −12 eV, or −17 for Zn 3d and Ge 4s. A shell may have gaps between its marks, so its centre is a mean and needn't be a level. Weight in a distant band can pull a mark far out, and the centre too.", "The shares of the highest filled and the lowest empty state are means over any states that are degenerate with them. Those within 0.3 eV can differ, since a flatter band nearby can outweigh that state.", "The empty d shell of Sr is projected on for the shares, and not for the counts.", "The d shell of Sr is wide enough to take in part of the neighbours' states, so its weight in the filled states can be too high.", "The remaining notes are on the crystal's structure and ground state.", "The gap in r²SCAN is typically 20 to 30% too narrow, by our tests."], "caution": "Some of these results are doubtful; see the notes after them.", "structure": {"cell": {"a": 5.578, "c": 7.065}, "sites": [["Sr", "1a", 0, 0, 0], ["Sr", "2d", "1/3", "2/3", 0.3554], ["Zn", "1b", 0, 0, 0.5], ["Ge", "2d", "1/3", "2/3", 0.7893], ["O", "2d", "1/3", "2/3", 0.0308], ["O", "6i", 0.1674, 0.8326, 0.6858]], "relaxed_in": "r²SCAN", "starting_structure": "a calculated one from the Alexandria database"}, "values": {"filled_shells": {"Zn 3d": {"electrons_per_atom": 9.9, "centre_eV": -3.88, "lower_mark_eV": -4.9, "upper_mark_eV": -1.6}, "Ge 4s": {"electrons_per_atom": 0.5, "centre_eV": -6.51, "lower_mark_eV": -7.6, "upper_mark_eV": -4.0}, "Ge 4p": {"electrons_per_atom": 1.0, "centre_eV": -3.36, "lower_mark_eV": -4.8, "upper_mark_eV": -1.7}, "O 2p": {"electrons_per_atom": 5.2, "centre_eV": -1.73, "lower_mark_eV": -4.8, "upper_mark_eV": -0.4}}, "shares_within_0.3_eV_of_the_valence_band_top_percent": {"O 2p": 92, "Zn 3d": 5, "Sr 4d": 2, "the rest": 2}, "shares_within_0.3_eV_of_the_conduction_band_bottom_percent": {"Ge 4s": 13, "O 2p": 10, "Sr 4d": 2, "Ge 4p": 1, "the rest": 74}, "shares_of_the_highest_filled_state_percent": {"O 2p": 88, "Zn 3d": 8, "Sr 4d": 1, "the rest": 2}, "shares_of_the_lowest_empty_state_percent": {"Ge 4s": 13, "O 2p": 7, "Sr 4d": 2, "the rest": 78}}, "ground_state": {"method": "r²SCAN", "program": "our DFT code", "energy_above_hull_meV_per_atom": 59, "magnetic_order": "none"}, "notes_on_the_results": {"notes": ["The rest of the states lies in shells that aren't named, such as most elements' outer s, or in no orbital, as between the atoms. At the conduction-band bottom it is so large that the named shells are a poor description. Most metals' empty p shells aren't projected on, so their neighbours' counts and shares take in part of that weight."]}, "run_times": {"this_property": ["Our DFT code, r²SCAN single point with density of states, 2 runs (14 atoms, 100 k-points, 1,152-point k-mesh for the density of states): 13 to 15 s each on 16 vCPUs (AMD EPYC).", "Of these, the runs added for the analysis of the shells (methods run: r²SCAN) used 3.5 vCPU-minutes.", "Of these, the runs added for the analysis of the band edges (methods run: r²SCAN) used 4.0 vCPU-minutes.", "A calculation may also rest on runs that weren't added for it."]}}